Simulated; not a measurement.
{"formula": "SrBe13", "space_group": "Fm-3c", "property": "phonon-limited electrical resistivity", "method": {"name": "Harmonic phonons and their coupling to the electrons by linear response in r²SCAN, without spin–orbit coupling, and then the Boltzmann equation, whose result our own script scales to the converged plasma energy", "program": "dft", "known_error": "In our tests it gave 0.35 to 1.6 times the measured resistivities of 37 compounds, and typically 0.85 times."}, "notes": ["The mesh of phonons stands for a supercell 15 Å wide. The electrons' smearing of 0.4 eV, with which the phonons were calculated, can hide a weak charge-density wave. For the sums over the Fermi surface, the phonons and their coupling were interpolated onto a much denser mesh.", "The wire is a square one along an edge of the cubic cell, whose walls scatter every electron diffusely. Wires in other directions may differ: in our two tests on cubic metals, they gave up to 7% more in NiAl, and about twice as much in ReO₃.", "In our tests on 20 superconductors, λ in r²SCAN was typically 1.5 times the value inferred from experiment."], "caution": "Some of these results are doubtful; see the notes after them.", "structure": {"cell": {"a": 10.411}, "sites": [["Sr", "8a", 0.25, 0.25, 0.25], ["Be", "8b", 0, 0, 0], ["Be", "96i", 0, 0.11, 0.1755]], "relaxed_in": "r²SCAN", "starting_structure": "a calculated one from the Materials Project"}, "values": {"resistivity_300K_microohm_cm": 17, "resistivity_rise_300K_percent_per_K": 0.57, "resistivity_77K_microohm_cm": 0.44, "resistivity_of_8nm_wire_along_best_of_three_axes_300K_microohm_cm": 58, "current_weighted_mean_free_path_300K_nm": 22, "drude_lifetime_300K_fs": 34, "electronic_thermal_conductivity_by_wiedemann_franz_300K_W_per_m_K": 43, "plasma_energy_eV": 2.9, "root_mean_square_fermi_speed_1e6_m_per_s": 0.57, "states_of_both_spins_at_fermi_level_per_eV_per_atom": 0.1, "electron_phonon_coupling_lambda": 0.18, "transport_electron_phonon_coupling": 0.19, "phonon_energy_below_which_half_of_the_transport_coupling_lies_meV": 58, "phonon_energy_below_which_half_of_the_resistivity_at_77K_lies_meV": 20}, "ground_state": {"method": "r²SCAN", "program": "dft", "energy_above_hull_meV_per_atom": 0, "magnetic_order": "none"}, "notes_on_the_results": {"notes": ["In μΩ cm, the resistivity is 1207 times the transport coupling, λ_tr, over the square of the plasma energy in eV, times 0.68 for how fully 300 K excites the phonons, and times 0.96 for the rest: the current favours the states that scatter least, and the bands change within kT of the Fermi level. The rise with temperature and the value at 77 K are by Ziman's formula, which at 77 K lay 10 to 80% above the full Boltzmann equation in our tests.", "The mean free path isn't scaled to the converged plasma energy, and its convergence with the mesh for the Fermi surface wasn't checked. With an eighth of the points on the mesh for the Fermi surface, the resistivity comes out 2% lower, and the wire's differs by under 1%. The full mesh's density of states is within 3% of the converged one. The phonons' own mesh wasn't refined."]}, "run_times": {"this_property": ["r²SCAN single point, 2 runs (28 atoms): 7 s (3×3×3 k-mesh) and 21 s (7×7×7 k-mesh) on 4 vCPUs (Intel Xeon).", "r²SCAN relaxation (28 atoms, 5×5×5 k-mesh, 2 steps): 5 s on 16 vCPUs (Intel Xeon).", "r²SCAN DFPT electron–phonon coupling with its ground state, Boltzmann resistivity and Eliashberg equations (28 atoms, 4×4×4 k-mesh, 2×2×2 q-mesh, 12×12×12 fine k- and q-mesh): 27 min on 16 vCPUs (Intel Xeon).", "Together these used 7.4 vCPU-hours."]}}